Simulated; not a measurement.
{"formula": "Zr2Fe2GeSiC", "space_group": "Cm", "property": "orbital make-up of the electronic states", "method": {"name": "r²SCAN, with Löwdin's projections of the states", "program": "our DFT code", "known_error": "In our tests on 61 crystals, our DFT code and VASP agreed within 0.05 eV on a centre and 1 point on a share nine times in ten, but another choice of orbitals often changes a share by 10 to 60% of itself, and typically moves a centre by 0.1 eV, or by 0.3 for an early metal's d and 0.7 for a metal's p."}, "notes": ["Our DFT code projects the states on free atoms' orbitals, made orthogonal by Löwdin's method, and our own script averages over energy, so counts and shares are approximate.", "A shell's centre is the mean energy of the middle 80% of its filled states, over all its element's atoms, and its marks are the means around their 10% and 90% points. Its count includes its share of the bonds, so a formally empty shell has one too.", "Energies are from the Fermi level, and states are counted down to −12 eV, or −17 for Zr 4d, Ge 4s, Ge 4p, Si 3p and C 2p. A shell may have gaps between its marks, so its centre is a mean and needn't be a level. Weight in a distant band can pull a mark far out, and the centre too.", "Densities of states are of both spins, and are converged to about 5%, except beside narrow peaks and in dips. Those at the Fermi level are averaged over about 0.1 eV, so beside a steep edge they take in its tail.", "The rest of the states lies in shells that aren't named, such as most elements' outer s, or in no orbital, as between the atoms. Most metals' empty p shells aren't projected on, so their neighbours' counts and shares take in part of that weight.", "The remaining notes are on the crystal's structure and ground state.", "r²SCAN puts the magnetic metals Cr, Fe and Co too low in energy beside many of their compounds, so one that has been made can seem unstable, most of all where that element is among its competing phases.", "r²SCAN can give a metal moments that are too large, or that the real one lacks, and can choose the wrong order."], "values": {"filled_shells": {"Zr 4d": {"electrons_per_atom": 3.1, "centre_eV": -2.9, "lower_mark_eV": null, "upper_mark_eV": -0.6}, "Fe 3d": {"electrons_per_atom": 6.7, "centre_eV": -3.15, "lower_mark_eV": -5.2, "upper_mark_eV": -1.1}, "Ge 4s": {"electrons_per_atom": 1.3, "centre_eV": -9.91, "lower_mark_eV": -11.3, "upper_mark_eV": -5.7}, "Ge 4p": {"electrons_per_atom": 3.1, "centre_eV": -3.95, "lower_mark_eV": -6.9, "upper_mark_eV": -1.5}, "Si 3p": {"electrons_per_atom": 3.0, "centre_eV": -3.97, "lower_mark_eV": -6.9, "upper_mark_eV": -1.6}, "C 2p": {"electrons_per_atom": 3.4, "centre_eV": -4.28, "lower_mark_eV": -5.8, "upper_mark_eV": -1.8}}, "states_at_the_fermi_level_per_eV_per_atom": 0.29, "mean_states_per_eV_per_atom_in_ranges_from_the_fermi_level": {"−1.5 to 0 eV": 0.48, "−0.3 to 0 eV": 0.25, "0 to 0.3 eV": 0.34, "0 to 1.5 eV": 0.61}, "shares_at_the_fermi_level_percent": {"Zr 4d": 42, "Fe 3d": 40, "Si 3p": 5, "Ge 4p": 4, "C 2p": 4, "the rest": 5}, "states_at_the_fermi_level_per_eV_per_atom_of_its_element": {"Zr 4d": 0.42, "Fe 3d": 0.4, "Ge 4s": 0.006, "Ge 4p": 0.089, "Si 3p": 0.1, "C 2p": 0.077}}, "structure": {"cell": {"a": 10.226, "b": 3.608, "c": 6.588, "beta": 124.24}, "sites": [["Zr", "2a", 0, 0, 0], ["Zr", "2a", 0.1288, 0, 0.5736], ["Fe", "2a", 0.3554, 0, 0.1907], ["Fe", "2a", 0.7672, 0, 0.3627], ["Ge", "2a", 0.4239, 0, 0.6225], ["Si", "2a", 0.7074, 0, 0.9509], ["C", "2a", 0.5632, 0, 0.2849]], "relaxed_in": "r²SCAN", "starting_structure": "a calculated one from the Open Quantum Materials Database"}, "ground_state": {"method": "r²SCAN", "program": "our DFT code", "energy_above_hull_meV_per_atom": 65, "magnetic_order": "antiferromagnetic"}, "notes_on_the_results": {"notes": ["Part of Zr 4d lies far down, among the s bands, which pull its lower mark down to −7.8 eV, so that isn't given as a value.", "Within 1.5 eV of the Fermi level the density of states, per eV and atom and averaged over about 0.1 eV, is highest (0.76) at +1.20 eV. Within 1.5 eV of the Fermi level it is lowest (0.22) at −0.15 eV."]}, "run_times": {"this_property": ["Our DFT code, r²SCAN single point with density of states (14 atoms, 300 k-points, 1,440-point k-mesh for the density of states, spin-polarised): 3.8 min on 16 vCPUs (AMD EPYC)."]}}